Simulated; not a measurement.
{"formula": "Al5Sb3Se3", "space_group": "Pmm2", "property": "infrared spectrum", "method": {"name": "r²SCAN+rVV10, from the harmonic vibrations at Γ and the Born charges, with the response to a field in r²SCAN", "program": "dft", "known_error": "In our tests of r²SCAN on 200 measured infrared and Raman lines of 41 crystals, half of the frequencies were within 1.6% and nine in ten within 7%, soft ones worst, but no intensity was compared with a measurement."}, "notes": ["By symmetry, the optical modes are 4A2, seen in Raman spectra alone; and 10A1 + 6B1 + 10B2, seen in both Raman and infrared spectra.", "Only a few kinds of bond are examined in naming a mode's motion, so it may also stretch others.", "The lines are at their harmonic, transverse frequencies. Stability away from Γ wasn't calculated. Intensities are areas, averaged over directions and for a mole of the formula as it's written. A relative one has the largest as 100, and is null where symmetry forbids the line. Brackets give the direction of the field that is absorbed. Only the main shares of the kinetic energy are given.", "The values leave out spin–orbit coupling.", "The remaining notes are on the crystal's structure and ground state.", "Without spin–orbit coupling, a narrow gap in r²SCAN+rVV10 of a compound of Sb, Te, Hg or Tl can be too wide as well as too narrow."], "values": {"infrared_active_lines": 26, "strongest_line_cm-1": 323, "its_intensity_km_per_mol": 858, "total_intensity_km_per_mol": 3467, "highest_polar_longitudinal_frequency_cm-1": 418, "lines": [{"frequency_cm-1": 44, "symmetry": "A2", "relative_intensity": null, "raman_active": true, "kinetic_energy": "Sb 50%, Se 30%, Al 20%"}, {"frequency_cm-1": 49, "symmetry": "B1 (∥ a)", "relative_intensity": 0, "raman_active": true, "kinetic_energy": "Se 75%, Sb 20%"}, {"frequency_cm-1": 55, "symmetry": "B2 (∥ b)", "relative_intensity": 0, "raman_active": true, "kinetic_energy": "Se 49%, Sb 34%, Al 17%"}, {"frequency_cm-1": 63, "symmetry": "B1 (∥ a)", "relative_intensity": 0, "raman_active": true, "kinetic_energy": "Sb 71%, Al 16%"}, {"frequency_cm-1": 79, "symmetry": "B1 (∥ a)", "relative_intensity": 0, "raman_active": true, "kinetic_energy": "Se 50%, Sb 25%, Al 25%"}, {"frequency_cm-1": 81, "symmetry": "A1 (∥ c)", "relative_intensity": 0, "raman_active": true, "kinetic_energy": "Se 41%, Sb 41%, Al 17%"}, {"frequency_cm-1": 81, "symmetry": "B2 (∥ b)", "relative_intensity": 0, "raman_active": true, "kinetic_energy": "Sb 59%, Se 21%, Al 20%"}, {"frequency_cm-1": 83, "symmetry": "A2", "relative_intensity": null, "raman_active": true, "kinetic_energy": "Se 43%, Sb 33%, Al 24%"}, {"frequency_cm-1": 93, "symmetry": "A1 (∥ c)", "relative_intensity": 0, "raman_active": true, "kinetic_energy": "Se 72%, Sb 18%"}, {"frequency_cm-1": 111, "symmetry": "B2 (∥ b)", "relative_intensity": 0, "raman_active": true, "kinetic_energy": "Sb 44%, Se 44%"}, {"frequency_cm-1": 121, "symmetry": "A1 (∥ c)", "relative_intensity": 2, "raman_active": true, "kinetic_energy": "Sb 54%, Se 35%"}, {"frequency_cm-1": 124, "symmetry": "B2 (∥ b)", "relative_intensity": 0, "raman_active": true, "kinetic_energy": "Se 48%, Sb 40%"}, {"frequency_cm-1": 141, "symmetry": "A1 (∥ c)", "relative_intensity": 0, "raman_active": true, "kinetic_energy": "Sb 66%, Se 29%"}, {"frequency_cm-1": 173, "symmetry": "A1 (∥ c)", "relative_intensity": 0, "raman_active": true, "kinetic_energy": "Se 56%, Sb 40%"}, {"frequency_cm-1": 177, "symmetry": "B2 (∥ b)", "relative_intensity": 0, "raman_active": true, "kinetic_energy": "Se 63%, Sb 32%"}, {"frequency_cm-1": 240, "symmetry": "B1 (∥ a)", "relative_intensity": 74, "raman_active": true, "kinetic_energy": "Al 71%, Se 29%", "motion": "stretches Al–Se"}, {"frequency_cm-1": 244, "symmetry": "A2", "relative_intensity": null, "raman_active": true, "kinetic_energy": "Al 73%, Se 27%", "motion": "stretches Al–Se"}, {"frequency_cm-1": 306, "symmetry": "B2 (∥ b)", "relative_intensity": 7, "raman_active": true, "kinetic_energy": "Al 83%"}, {"frequency_cm-1": 313, "symmetry": "B1 (∥ a)", "relative_intensity": 0, "raman_active": true, "kinetic_energy": "Al 83%, Sb 17%"}, {"frequency_cm-1": 315, "symmetry": "B2 (∥ b)", "relative_intensity": 3, "raman_active": true, "kinetic_energy": "Al 82%, Sb 16%"}, {"frequency_cm-1": 315, "symmetry": "A1 (∥ c)", "relative_intensity": 2, "raman_active": true, "kinetic_energy": "Al 81%"}, {"frequency_cm-1": 323, "symmetry": "A1 (∥ c)", "relative_intensity": 100, "raman_active": true, "kinetic_energy": "Al 82%, Sb 15%"}, {"frequency_cm-1": 326, "symmetry": "A2", "relative_intensity": null, "raman_active": true, "kinetic_energy": "Al 84%, Sb 16%"}, {"frequency_cm-1": 330, "symmetry": "B1 (∥ a)", "relative_intensity": 61, "raman_active": true, "kinetic_energy": "Al 83%, Sb 17%"}, {"frequency_cm-1": 335, "symmetry": "A1 (∥ c)", "relative_intensity": 1, "raman_active": true, "kinetic_energy": "Al 93%"}, {"frequency_cm-1": 336, "symmetry": "B2 (∥ b)", "relative_intensity": 48, "raman_active": true, "kinetic_energy": "Al 86%"}, {"frequency_cm-1": 339, "symmetry": "B2 (∥ b)", "relative_intensity": 41, "raman_active": true, "kinetic_energy": "Al 86%", "motion": "stretches Al–Se"}, {"frequency_cm-1": 361, "symmetry": "A1 (∥ c)", "relative_intensity": 1, "raman_active": true, "kinetic_energy": "Al 91%", "motion": "stretches Al–Se"}, {"frequency_cm-1": 399, "symmetry": "B2 (∥ b)", "relative_intensity": 55, "raman_active": true, "kinetic_energy": "Al 78%, Se 21%", "motion": "stretches Al–Se"}, {"frequency_cm-1": 414, "symmetry": "A1 (∥ c)", "relative_intensity": 6, "raman_active": true, "kinetic_energy": "Al 87%", "motion": "stretches Al–Se"}]}, "structure": {"cell": {"a": 4.148, "b": 12.417, "c": 5.975}, "sites": [["Al", "1a", 0, 0, 0], ["Al", "2g", 0, 0.3501, 0.0463], ["Al", "2h", 0.5, 0.1816, 0.5038], ["Sb", "1c", 0.5, 0, 0.2687], ["Sb", "2g", 0, 0.1823, 0.7712], ["Se", "1b", 0, 0.5, 0.8143], ["Se", "2h", 0.5, 0.3457, 0.284]], "relaxed_in": "r²SCAN+rVV10", "starting_structure": "a calculated one from the Alexandria database"}, "ground_state": {"method": "r²SCAN+rVV10", "program": "dft", "energy_above_hull_meV_per_atom": 48, "magnetic_order": "none"}, "notes_on_the_results": {"notes": ["The Born charges, as means over directions and each element's atoms, are 2.15 for Al, −1.55 for Sb and −2.03 for Se. A line's dipole needn't follow from the mean Born charges, since their principal values run from 1.36 to 3.14 for Al and from −3.69 to −0.98 for Se."]}, "run_times": {"this_property": ["r²SCAN+rVV10 finite-difference Γ-point phonons with their ground state (11 atoms, 72 k-points): 83 s on 16 vCPUs (Intel Xeon).", "r²SCAN DFPT permittivity and Born charges with their ground state (11 atoms, 72 k-points, 200-point k-mesh for the density and further k-points of its own for the field's response): 38 s on 16 vCPUs (AMD EPYC).", "Together these used 32 vCPU-minutes."]}}